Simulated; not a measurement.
{"material": "Ta(110) on Sn-ended Ti₂SnC(0001) (211 MAX structure)", "family": "metal films on conducting carbides and nitrides", "design": {"metal": "Ta(110)", "substrate": "Ti2SnC(0001):Sn"}, "interface": "Ta(110) on Sn-ended Ti₂SnC(0001) (211 MAX structure)", "metal_structure": "bcc", "model": "A clean film on a clean face, at 0 K. It is strained to a common cell with at least six of its atoms to a layer, and never to a smaller one or a multiple of that, even where the two lattices match, so it usually meets the face at many different sites. The work of adhesion is the work to part them, or twice the metal's surface energy if that is less. The contact angle follows from it by the Young–Dupré equation.", "method": "r²SCAN+rVV10 with PAW at 450 eV, in the DFT code. The learned potential PET-MAD searched for the face's reconstruction and the film's placing, and DFT relaxed the lowest that it found, with the ceramic's lower half held and the film's outer layers rigid. There is no dipole correction. Each material's crystal and surface energy, and an insulator's band edges, were calculated once beforehand, and aren't among this design's timed runs.", "check_against_measurements": {"summary": "The work of adhesion was compared with published wetting, mostly read at second hand (Samsonov 1980, Xiao 1996, Nicholas 1998, Frage 2002, and others). Nearly all is of liquid drops, whose works were divided by 0.78, the median ratio of the liquids' measured tensions to the calculated surface energies. Only six pairs on these crystals were scored, too few for a verdict. Changes between Ag, Cu, Co and Ni on TiN were 0.89 J/m² off, against 1.68 for predicting none. The one change of substrate was 2.7 J/m² off, against a single doubtful angle for Co on ZrN, so the least change is supported only for a change of metal. On TiN and TiC, Ag, Cu, Co and Sn came out 0.5 to 1.2 J/m² too high. Pairs that reacted in the laboratory or were disputed were left out, though some are allowed here, such as Co on TiC. The angle was not scored, and the height is unchecked. Those six are all on the rock salt structure. Two that were found later, Cu on Mo₂C and Ag on Ti₂SnC, were missed by 0.1 and 0.2 J/m². The second was calculated to wet fully, so its value is just twice silver's surface energy. The other structures are unchecked, as are films of Sb, Bi and compounds.", "properties": {"work of adhesion": {"bar": "missed, with an error in a change of 1.30 J/m² where at most 0.45 was allowed, on 4 independent changes where 8 were needed", "least_change_taken_as_resolved": "1.5 J/m²"}}}, "warnings": ["This face's ending names its highest atoms, or an ionic crystal's highest cation, which needn't make up its whole outer plane."], "work_of_adhesion_J_per_m2": 3.76, "work_to_part_J_per_m2": 3.76, "work_to_part_before_sides_relax_J_per_m2": 3.96, "work_to_part_by_PET_MAD_J_per_m2": 3.28, "given_back_as_sides_relax_J_per_m2": {"film": 0.07, "ceramic": 0.13}, "contact_angle_degrees": 72, "metal_surface_energy_J_per_m2": 2.86, "ceramic_surface_energy_mean_of_both_faces_J_per_m2": 2.21, "first_layer_above_highest_ceramic_atom_angstrom": 2.36, "first_layer_to_nearest_ceramic_atom": {"Ta–Ti": {"least_angstrom": 4.73, "mean_angstrom": 4.85, "film_atoms": 10, "film_atoms_near_the_least": 10, "near_means_within_angstrom": 0.35}, "Ta–C": {"least_angstrom": 5.92, "mean_angstrom": 5.99, "film_atoms": 10, "film_atoms_near_the_least": 10, "near_means_within_angstrom": 0.35}, "Ta–Sn": {"least_angstrom": 2.85, "mean_angstrom": 2.89, "film_atoms": 10, "film_atoms_near_the_least": 10, "near_means_within_angstrom": 0.35}}, "in_the_top_angstrom_of_a_cell_of_the_bare_face": "1 Sn", "area_angstrom2": 77.6, "film_principal_strains": [0.0158, -0.0047], "angle_as_laid_between_film_shortest_in_plane_bond_and_face_shortest_repeat_degrees": 0.0, "k_mesh": [5, 2, 1], "crystals": ["Ti₂SnC is indexed in P63/mmc, with a = 3.156 Å, c = 13.692 Å, as DFT relaxed it. It started from the Materials Project's entry mp-3871, which PET-MAD relaxed first."], "structure_relaxed_by_PET_MAD": {"cell_angstrom": [[0.0, 5.467, 0.0], [-14.203, -2.733, 0.0], [0.0, 0.0, 31.904]], "elements": ["Ti", "Ti", "Ti", "Ti", "Ti", "Ti", "Ti", "Ti", "Ti", "C", "C", "C", "C", "C", "C", "C", "C", "C", "Ti", "Ti", "Ti", "Ti", "Ti", "Ti", "Ti", "Ti", "Ti", "Sn", "Sn", "Sn", "Sn", "Sn", "Sn", "Sn", "Sn", "Sn", "Ti", "Ti", "Ti", "Ti", "Ti", "Ti", "Ti", "Ti", "Ti", "C", "C", "C", "C", "C", "C", "C", "C", "C", "Ti", "Ti", "Ti", "Ti", "Ti", "Ti", "Ti", "Ti", "Ti", "Sn", "Sn", "Sn", "Sn", "Sn", "Sn", "Sn", "Sn", "Sn", "Ta", "Ta", "Ta", "Ta", "Ta", "Ta", "Ta", "Ta", "Ta", "Ta", "Ta", "Ta", "Ta", "Ta", "Ta", "Ta", "Ta", "Ta", "Ta", "Ta", "Ta", "Ta", "Ta", "Ta", "Ta", "Ta", "Ta", "Ta", "Ta", "Ta", "Ta", "Ta", "Ta", "Ta", "Ta", "Ta", "Ta", "Ta", "Ta", "Ta"], "positions_angstrom": [[-12.624, 1.822, 5.5], [-9.468, 1.822, 5.5], [-11.046, -0.911, 5.5], [-6.312, 1.822, 5.5], [-7.89, -0.911, 5.5], [-3.156, 1.822, 5.5], [-4.734, -0.911, 5.5], [-14.202, -0.911, 5.5], [-1.578, 4.556, 5.5], [-12.624, 0.0, 6.545], [-9.468, 0.0, 6.545], [-11.046, 2.733, 6.545], [-6.312, 0.0, 6.545], [-7.89, 2.733, 6.545], [-3.156, 0.0, 6.545], [-4.734, 2.733, 6.545], [-14.202, -2.733, 6.545], [-1.578, 2.733, 6.545], [-11.046, 0.912, 7.696], [-7.89, 0.912, 7.696], [-9.468, -1.822, 7.696], [-4.734, 0.912, 7.696], [-6.312, 3.645, 7.696], [-1.578, 0.912, 7.696], [-3.156, 3.645, 7.696], [-12.624, -1.822, 7.696], [-14.202, 0.912, 7.696], [-12.624, 1.822, 10.012], [-9.468, 1.822, 10.012], [-11.046, -0.911, 10.012], [-6.312, 1.822, 10.012], [-7.89, -0.911, 10.012], [-3.156, 1.822, 10.012], [-4.734, -0.911, 10.012], [0.0, 1.822, 10.012], [-1.578, 4.556, 10.012], [-11.036, 0.895, 12.34], [-7.885, 0.925, 12.372], [-9.459, -1.823, 12.358], [-4.746, 0.934, 12.367], [-6.316, 3.669, 12.376], [-1.589, 0.903, 12.33], [-3.172, 3.657, 12.348], [-12.618, -1.848, 12.326], [-0.002, 3.621, 12.321], [-12.624, -0.032, 13.436], [-9.468, -0.004, 13.481], [-11.047, 2.71, 13.457], [-6.314, 0.03, 13.508], [-7.891, 2.749, 13.5], [-3.158, 0.014, 13.474], [-4.738, 2.765, 13.496], [-0.0, -0.03, 13.43], [-1.58, 2.72, 13.444], [-12.636, 1.773, 14.556], [-9.482, 1.82, 14.593], [-11.062, -0.941, 14.572], [-6.312, 1.865, 14.621], [-7.897, -0.887, 14.614], [-3.152, 1.843, 14.571], [-4.732, -0.869, 14.604], [0.003, 1.776, 14.542], [-1.569, 4.532, 14.549], [-11.062, 0.797, 16.922], [-7.911, 0.973, 16.996], [-9.503, -1.855, 16.95], [-4.671, 1.111, 17.02], [-6.29, 3.798, 17.039], [-1.514, 0.912, 16.869], [-3.069, 3.797, 16.962], [-12.616, -1.985, 16.902], [-14.164, 0.779, 16.894], [-16.994, 3.249, 19.405], [-15.575, 6.333, 19.429], [-19.796, 2.641, 19.46], [-18.408, 5.67, 19.433], [-22.577, 2.091, 19.37], [-21.183, 5.079, 19.427], [-25.444, 1.678, 19.33], [-24.002, 4.609, 19.342], [-28.351, 1.208, 19.353], [-26.898, 4.205, 19.334], [-16.239, 4.777, 21.709], [-14.811, 2.344, 21.695], [-19.084, 4.201, 21.735], [-17.66, 1.755, 21.724], [-21.933, 3.643, 21.716], [-20.51, 1.181, 21.734], [-24.766, 3.138, 21.682], [-23.35, 0.655, 21.694], [-27.598, 2.623, 21.682], [-26.18, 0.152, 21.679], [-16.954, 3.263, 24.073], [-15.534, 6.27, 24.073], [-19.794, 2.716, 24.073], [-18.374, 5.723, 24.073], [-22.635, 2.17, 24.073], [-21.215, 5.176, 24.073], [-25.475, 1.623, 24.073], [-24.055, 4.63, 24.073], [-28.316, 1.076, 24.073], [-26.896, 4.083, 24.073], [-16.244, 4.766, 26.404], [-14.824, 2.306, 26.404], [-19.084, 4.22, 26.404], [-17.664, 1.76, 26.404], [-21.925, 3.673, 26.404], [-20.504, 1.213, 26.404], [-24.765, 3.126, 26.404], [-23.345, 0.666, 26.404], [-27.606, 2.58, 26.404], [-26.186, 0.12, 26.404]]}, "structure_relaxed_by_DFT": {"cell_angstrom": [[0.0, 5.467, 0.0], [-14.203, -2.733, 0.0], [0.0, 0.0, 31.904]], "elements": ["Ti", "Ti", "Ti", "Ti", "Ti", "Ti", "Ti", "Ti", "Ti", "C", "C", "C", "C", "C", "C", "C", "C", "C", "Ti", "Ti", "Ti", "Ti", "Ti", "Ti", "Ti", "Ti", "Ti", "Sn", "Sn", "Sn", "Sn", "Sn", "Sn", "Sn", "Sn", "Sn", "Ti", "Ti", "Ti", "Ti", "Ti", "Ti", "Ti", "Ti", "Ti", "C", "C", "C", "C", "C", "C", "C", "C", "C", "Ti", "Ti", "Ti", "Ti", "Ti", "Ti", "Ti", "Ti", "Ti", "Sn", "Sn", "Sn", "Sn", "Sn", "Sn", "Sn", "Sn", "Sn", "Ta", "Ta", "Ta", "Ta", "Ta", "Ta", "Ta", "Ta", "Ta", "Ta", "Ta", "Ta", "Ta", "Ta", "Ta", "Ta", "Ta", "Ta", "Ta", "Ta", "Ta", "Ta", "Ta", "Ta", "Ta", "Ta", "Ta", "Ta", "Ta", "Ta", "Ta", "Ta", "Ta", "Ta", "Ta", "Ta", "Ta", "Ta", "Ta", "Ta"], "positions_angstrom": [[-12.624, 1.822, 5.5], [-9.468, 1.822, 5.5], [-11.046, -0.911, 5.5], [-6.312, 1.822, 5.5], [-7.89, -0.911, 5.5], [-3.156, 1.822, 5.5], [-4.734, -0.911, 5.5], [-14.202, -0.911, 5.5], [-1.578, 4.556, 5.5], [-12.624, 0.0, 6.545], [-9.468, 0.0, 6.545], [-11.046, 2.733, 6.545], [-6.312, 0.0, 6.545], [-7.89, 2.733, 6.545], [-3.156, 0.0, 6.545], [-4.734, 2.733, 6.545], [-14.202, -2.733, 6.545], [-1.578, 2.733, 6.545], [-11.046, 0.912, 7.696], [-7.89, 0.912, 7.696], [-9.468, -1.822, 7.696], [-4.734, 0.912, 7.696], [-6.312, 3.645, 7.696], [-1.578, 0.912, 7.696], [-3.156, 3.645, 7.696], [-12.624, -1.822, 7.696], [-14.202, 0.912, 7.696], [-12.624, 1.822, 10.012], [-9.468, 1.822, 10.012], [-11.046, -0.911, 10.012], [-6.312, 1.822, 10.012], [-7.89, -0.911, 10.012], [-3.156, 1.822, 10.012], [-4.734, -0.911, 10.012], [0.0, 1.822, 10.012], [-1.578, 4.556, 10.012], [-11.038, 0.894, 12.332], [-7.889, 0.923, 12.358], [-9.462, -1.825, 12.347], [-4.747, 0.934, 12.351], [-6.318, 3.667, 12.36], [-1.587, 0.903, 12.32], [-3.171, 3.656, 12.335], [-12.619, -1.849, 12.319], [-0.0, 3.621, 12.314], [-12.624, -0.033, 13.426], [-9.474, -0.006, 13.467], [-11.05, 2.709, 13.446], [-6.319, 0.03, 13.489], [-7.896, 2.748, 13.484], [-3.158, 0.014, 13.456], [-4.74, 2.764, 13.479], [0.002, -0.029, 13.419], [-1.578, 2.723, 13.43], [-12.636, 1.775, 14.537], [-9.484, 1.814, 14.574], [-11.064, -0.943, 14.555], [-6.316, 1.863, 14.596], [-7.9, -0.892, 14.591], [-3.15, 1.842, 14.548], [-4.733, -0.867, 14.579], [0.0, 1.779, 14.525], [-1.57, 4.537, 14.528], [-11.044, 0.795, 16.887], [-7.882, 0.964, 16.946], [-9.476, -1.862, 16.914], [-4.656, 1.12, 16.954], [-6.27, 3.793, 16.967], [-1.508, 0.939, 16.834], [-3.069, 3.814, 16.901], [-12.604, -1.975, 16.862], [-14.154, 0.804, 16.839], [-16.991, 3.267, 19.354], [-15.568, 6.34, 19.342], [-19.788, 2.642, 19.371], [-18.398, 5.682, 19.367], [-22.572, 2.094, 19.316], [-21.174, 5.083, 19.35], [-25.432, 1.673, 19.278], [-23.991, 4.609, 19.291], [-28.337, 1.198, 19.304], [-26.884, 4.194, 19.28], [-16.247, 4.79, 21.623], [-14.816, 2.345, 21.607], [-19.092, 4.207, 21.652], [-17.674, 1.767, 21.643], [-21.921, 3.639, 21.631], [-20.507, 1.182, 21.647], [-24.751, 3.132, 21.596], [-23.335, 0.647, 21.611], [-27.59, 2.62, 21.598], [-26.17, 0.147, 21.594], [-16.954, 3.267, 23.924], [-15.534, 6.274, 23.924], [-19.795, 2.721, 23.924], [-18.375, 5.727, 23.924], [-22.635, 2.174, 23.924], [-21.215, 5.18, 23.924], [-25.476, 1.627, 23.924], [-24.056, 4.634, 23.924], [-28.316, 1.081, 23.924], [-26.896, 4.087, 23.924], [-16.244, 4.77, 26.254], [-14.824, 2.31, 26.254], [-19.085, 4.224, 26.254], [-17.664, 1.764, 26.254], [-21.925, 3.677, 26.254], [-20.505, 1.217, 26.254], [-24.766, 3.13, 26.254], [-23.346, 0.671, 26.254], [-27.606, 2.584, 26.254], [-26.186, 0.124, 26.254]]}, "run_times": ["search of a film's placings with PET-MAD (112 atoms): 41 s on 16 vCPUs (Intel Xeon).", "r²SCAN+rVV10 relaxation of a slab, 5 runs (40 to 112 atoms): 33 to 234 s each on 16 vCPUs (AMD EPYC)."]}